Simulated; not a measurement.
{"formula": "ThCoBN", "space_group": "P4/nmm", "property": "electric field gradients and quadrupole couplings", "method": {"name": "r²SCAN", "program": "dft", "known_error": "In our tests on 74 crystals, 83 quadrupole couplings of various elements lay typically 10% from the measured ones, and within 25% four times in five, though small ones can be far off."}, "notes": ["The gradients are for atoms at rest. Vzz is the tensor's principal value of largest size. A coupling is the size of eQVzz/h, for the isotope's tabulated quadrupole moment Q (Stone, IAEA, INDC(NDS)-0833, 2021).", "Spin–orbit coupling is left out, which can move the gradients at and beside Th. In our tests it moved some heavy elements' by next to nothing, and Bi's in Bi₂Se₃ by over half.", "We haven't compared a gradient at Th with measurement, so the known error doesn't cover it."], "caution": "Some of these results are doubtful; see the notes after them.", "values": {"sites": {"Th": {"Vzz_1e21_V_per_m2": -9.51, "asymmetry": 0.0, "isotope": "229Th", "quadrupole_coupling_size_MHz": 715, "highest_NQR_line_MHz": 215}, "Co": {"Vzz_1e21_V_per_m2": 0.35, "asymmetry": 0.0, "isotope": "59Co", "quadrupole_coupling_size_MHz": 3.53, "highest_NQR_line_MHz": 0.755}, "B": {"Vzz_1e21_V_per_m2": -0.42, "asymmetry": 0.0, "Vzz_axis": "along c (towards a neighbouring N)", "isotope": "11B", "quadrupole_coupling_size_MHz": 0.408, "highest_NQR_line_MHz": 0.204}, "N": {"Vzz_1e21_V_per_m2": 0.83, "asymmetry": 0.0, "isotope": "14N", "quadrupole_coupling_size_MHz": 0.412, "highest_NQR_line_MHz": 0.309}}}, "structure": {"origin_choice": 2, "cell": {"a": 3.657, "c": 7.398}, "sites": [["Th", "2c", 0.25, 0.25, 0.3125], ["Co", "2a", 0.75, 0.25, 0], ["B", "2c", 0.25, 0.25, 0.8594], ["N", "2c", 0.25, 0.25, 0.6507]], "relaxed_in": "r²SCAN", "starting_structure": "a calculated one from the Open Quantum Materials Database"}, "ground_state": {"method": "r²SCAN", "program": "dft", "energy_above_hull_meV_per_atom": 0, "magnetic_order": "none"}, "notes_on_the_results": {"notes": ["By Löwdin's projections, B's p orbital along the axis of Vzz holds 0.83 electrons, and the two across it 0.88 each on average. These counts move charge from anions to cations, so they compare only between sites with like neighbours, and to about 0.03 electron. In our tests an imbalance of under 0.2 electron followed the gradient poorly.", "At Th, Co and N, a coarser mesh of k-points may change the gradient by up to a quarter, or by 0.04 × 10²¹ V/m² where it is small."]}, "run_times": {"this_property": ["r²SCAN single point with electric field gradients (8 atoms, 3,872 k-points): 7 s on 16 vCPUs (AMD EPYC).", "r²SCAN single point with electric field gradients (8 atoms, 1,728 k-points): 15 s on 4 vCPUs (AMD EPYC).", "r²SCAN single point (8 atoms, 968 k-points): 11 s on 4 vCPUs (AMD EPYC).", "Together these used 3.6 vCPU-minutes."]}}